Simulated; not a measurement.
{"formula": "Ba2AlSbTe5", "space_group": "Cmc2_1", "property": "spin–orbit splittings at the band edges", "method": {"name": "r²SCAN with spin–orbit coupling", "program": "dft", "known_error": "In our tests on 11 semiconductors with no atom heavier than tellurium, r²SCAN's split-off energies were typically 5% under the measured ones (in Carrier and Wei, arXiv:cond-mat/0403409), while its gaps are usually too narrow, and its spin splittings have had only one test against measurement (Sakano et al., arXiv:1205.3005)."}, "notes": ["The bands, and so the gap, were made self-consistent with spin–orbit coupling, with no atom moved.", "Coordinates of k are in the reciprocal axes of the conventional cell.", "The remaining notes are on the crystal's structure and ground state.", "The gap in r²SCAN+rVV10 is typically 20 to 30% too narrow, by our tests."], "caution": "The crystal's structure or ground state is in some doubt; see the notes after the results.", "values": {"r²SCAN_gap_without_the_coupling_eV": 1.23, "r²SCAN_gap_with_the_coupling_eV": 1.15, "valence_top_at": "near k = (0.24, 0.99, 0)", "conduction_bottom_at": "near k = (0, 0.08, 0)", "valence_spin_splitting_meV": 35, "conduction_spin_splitting_meV": 6, "conduction_spin_splitting_coefficient_α_eV_Å": 0.41}, "structure": {"cell": {"a": 4.49, "b": 20.324, "c": 13.985}, "sites": [["Ba", "4a", 0, 0.1127, 0], ["Ba", "4a", 0, 0.1277, 0.3718], ["Al", "4a", 0, 0.4361, 0.2507], ["Sb", "4a", 0, 0.2118, 0.6608], ["Te", "4a", 0, 0.0452, 0.645], ["Te", "4a", 0, 0.2836, 0.0169], ["Te", "4a", 0, 0.3132, 0.3168], ["Te", "4a", 0, 0.3523, 0.684], ["Te", "4a", 0, 0.5022, 0.4087]], "relaxed_in": "r²SCAN+rVV10", "starting_structure": "a calculated one from the Alexandria database"}, "ground_state": {"method": "r²SCAN+rVV10", "program": "dft", "energy_above_hull_meV_per_atom": 20, "magnetic_order": "none"}, "notes_on_the_results": {"notes": ["Without the coupling, neither edge is a threefold level that lies clear of the other bands, so no split-off energy is given.", "Spins at the valence edge: the band's two branches lie 35 meV apart, with their spins along [0 1 0]. The edge is a valley away from the k-points at which time reversal makes them meet, so it has no linear coefficient. Of such points the band comes nearest to the edge at Γ, 244 meV lower, near which its branches part by 2αk, with α of 0.10 eV Å along [1 0 0] and next to nothing across it.", "Spins at the conduction edge: the band's two branches lie 6.4 meV apart. The edge lies 0.026 Å⁻¹ from Γ, where time reversal makes them meet, and under 1 meV lower than the band there. Near Γ they part by 2αk, with a linear coefficient α of 0.41 eV Å along [1 0 0], 0.13 along [0 1 0], and next to nothing at right angles to both. The edge's offset is partly in a direction with less splitting, and parts the levels only as 0.008 Å⁻¹ would at the largest α. The spins mix Rashba's pattern with Dresselhaus's. Their component along any one axis makes up at most 90% of their squared length, with each direction of k weighted by its splitting squared. Rashba's pattern makes up 80% of the spins' squared length, with the same weights.", "The remaining notes are on the crystal's structure and ground state.", "The crystal lies 20 meV per atom above another structure of this formula, one built by analogy with a form of Ba₂GaSbTe₅, in space group Pnma."]}, "run_times": {"this_property": ["r²SCAN single point (18 atoms, 20 k-points): 20 s on 4 vCPUs (AMD EPYC).", "r²SCAN single point (18 atoms, 81 k-points): 22 s on 16 vCPUs (AMD EPYC).", "r²SCAN single point with band energies (18 atoms, 20 k-points, bands at 27 k-points): 16 s on 16 vCPUs (AMD EPYC).", "r²SCAN single point with band energies (18 atoms, 20 k-points, bands at 11 k-points): 28 s on 4 vCPUs (AMD EPYC).", "r²SCAN+SOC single point with band energies (18 atoms, 20 k-points, with a search for the band edges over many further k-points): 2.6 min on 16 vCPUs (AMD EPYC).", "Together these used 55 vCPU-minutes."]}}